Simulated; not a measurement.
{"property": "XPS core-level shifts at a defect", "host": "monoclinic ZrO₂", "formula": "ZrO2", "space_group": "P2_1/c", "defect": "Hf on a site of Zr next to Nb on a site of Zr", "symbol": "Hf_Zr–Nb_Zr(+1)", "charge": 1, "series": ["Core-level shifts of Hf in monoclinic ZrO₂", "Core-level shifts of Nb in monoclinic ZrO₂", "Core-level shifts of the host's atoms around a guest on a site of Zr next to Nb on a site of Zr in monoclinic ZrO₂"], "method": "Every value is calculated by DFT, and not measured, in the plane-wave PAW program VASP 6.6.1. The cell has 144 sites, on a lattice from r²SCAN in our DFT code, with one mean-value k-point, a cutoff of 410 eV and the PAW files Hf_sv_GW, Nb_sv, O and Zr_sv. The start is the lowest state of this charge in an earlier search of many sites, shapes and spins, in r²SCAN and HSE06. Its relaxation is in the meta-GGA r²SCAN, as a closed shell. That state's bonds, charges and core levels are used to choose at most three atoms, within 5.5 Å of the defect. On that structure, r²SCAN, the screened hybrid HSE06 and the GGA PBEsol give each one's binding energy as the difference of two total energies (ΔSCF), without and with a whole core hole. Its electron leaves the cell, the valence electrons relax, and the atoms and the other core electrons are held. The hole has no spin, and there is no spin–orbit coupling. Such an energy holds a constant of the PAW file, so only its shift is given, from a reference in the same supercell. Our own code aligns each cell with the perfect one by its far atoms' core levels, and takes out the potential of a charged defect's images, as Kumagai and Oba's point charges (Phys. Rev. B 89, 195205) in the crystal's calculated static permittivity. Bader charges are from critic2, with the smooth valence density summed in the whole density's basins, so they can differ from all-electron ones. The warm-ups start from neutral atoms' density, which in a charged cell draws a harmless warning from VASP's mixer (BRMIX).", "definitions": "A positive shift is to a higher binding energy. It's that between two peaks of one sample, with one Fermi level, in the limit of few defects. A defect that moves the Fermi level also moves all the peaks together, which isn't counted. A charged defect's own potential is counted, with no screening by free carriers or by a nearby defect of the other sign. The initial-state part is from the Kohn–Sham core level in the ground state, and the screening part is the rest, which is negative where the electrons screen the hole better than at the reference. The final state is the one that an SCF with a closed shell reached, and there are no satellites, widths or intensities. Few atoms lie beside a dilute defect, so a shift doesn't show that its peak could be seen. A small v is a vacancy.", "lab_check": "This method missed its lab check, whose mark was a mean miss of 25%. On 36 shifts of a host's atom with one or two known bonds changed, r²SCAN's mean miss was 0.63 eV, or 56% of the measured shifts' mean size (59% in HSE06 and 52% in PBEsol). Of the 34 that were measured at 0.3 eV or more, it gave 33 the right sign and 1 almost no shift, but it gave the smaller shift of Si–H in silicon the wrong sign. All are lines of O, C, Si, Ge or As, so no metal's line was checked, and none was measured at a lone defect in a bulk crystal. They are of the same bond at a surface, at an interface or in a film, where its strain, screening and charge differ. Our shift was too large in 13 of the 14 where our defect was charged (mostly O–H), and too small in 15 of the 22 where it was neutral. On 6 shifts between two forms of a guest, mostly in heavily doped or implanted samples, r²SCAN's mean miss was 2.55 eV (89%), with every sign right. Most of that miss is from two shifts in SiO₂ between forms of opposite charge, which it made about 2.5 times too large.", "known_error": "In our tests in r²SCAN, a cell about twice as large moved 35 shifts at 16 charged defects by a mean 0.02 eV (1.5% of their mean size) and at most 0.08, and 12 shifts at 6 neutral ones by a mean 0.04 eV (6%) and at most 0.15, at a deep defect in silicon. A cutoff of 600 eV with harder PAW files for the light elements moved 20 shifts by a mean 0.01 eV (0.7%). Like atoms' core levels in the perfect cells differ by up to 0.04 eV, and mostly by under 0.01, so a shift of under 0.1 eV means little. Searching 61 defects again, with three times the random moves, found a lower state at 7 of their 183 stable charges (4%).", "notes": ["In our tests on a few gas molecules, this PAW file for Hf, with its frozen core, made Hf 4f shifts from the HfO₂ molecule's line about 0.3 eV (19%) larger than all-electron ΔSCF's in PySCF."], "lines": [{"line": "Hf 4f", "atom": "Hf1", "which": "the defect's own Hf", "neighbours_in_r²SCAN": "7 O at 2.05 to 2.24 Å", "Bader_charge_in_r²SCAN_e": 2.65, "against": "the line of Hf_Zr(0) in the same crystal", "shift_eV": {"r²SCAN": 0.13, "HSE06": 0.14, "PBEsol": 0.13}, "agreement_between_methods": "The three methods agree on the sign. They span 0.01 eV, or 8% of their mean size.", "parts_in_r²SCAN_eV": {"initial_state": 0.13, "screening": 0.0}, "alignment_and_images_included_in_r²SCAN_eV": 0.14, "reference_sites_in_r²SCAN": [{"neighbours": "7 O at 2.04 to 2.25 Å", "Bader_charge_e": 2.65}]}, {"line": "Nb 3d", "atom": "Nb2", "which": "the defect's own Nb", "neighbours_in_r²SCAN": "7 O at 1.92 to 2.28 Å", "Bader_charge_in_r²SCAN_e": 2.83, "against": "the line of Nb_Zr(+1) in the same crystal", "shift_eV": {"r²SCAN": -0.01, "HSE06": -0.01, "PBEsol": -0.01}, "agreement_between_methods": "The three methods agree that it's within 0.1 eV of zero. They span 0.00 eV.", "parts_in_r²SCAN_eV": {"initial_state": -0.01, "screening": 0.0}, "alignment_and_images_included_in_r²SCAN_eV": -0.02, "reference_sites_in_r²SCAN": [{"neighbours": "7 O at 1.92 to 2.26 Å", "Bader_charge_e": 2.83}]}, {"line": "O 1s", "atom": "O11", "which": "the O whose bonds the defect changes most, or one of several such, which is on or near a site of its own, 2.2 Å from the nearest part of the defect", "neighbours_in_r²SCAN": "1 Hf at 2.15 Å, 2 Zr at 2.18 to 2.27 Å and 1 Nb at 2.28 Å", "Bader_charge_in_r²SCAN_e": -1.34, "against": "the line of O on the same kind of site in the perfect crystal", "shift_eV": {"r²SCAN": 0.13, "HSE06": 0.15, "PBEsol": 0.13}, "shift_from_the_mean_line_of_all_its_sites_eV": {"r²SCAN": 0.36, "HSE06": 0.4, "PBEsol": 0.35}, "agreement_between_methods": "The three methods agree on the sign. They span 0.02 eV, or 15% of their mean size.", "parts_in_r²SCAN_eV": {"initial_state": 0.18, "screening": -0.05}, "alignment_and_images_included_in_r²SCAN_eV": 0.14, "reference_sites_in_r²SCAN": [{"is_this_atom's": true, "share": 0.5, "neighbours": "4 Zr at 2.15 to 2.27 Å", "Bader_charge_e": -1.36, "shift_from_the_mean_eV": 0.22}, {"share": 0.5, "neighbours": "3 Zr at 2.05 to 2.16 Å", "Bader_charge_e": -1.3, "shift_from_the_mean_eV": -0.22}]}], "structure_in_r²SCAN": {"shape": "One Hf lies on a 7-fold site of Zr, with 7 O at 2.05 to 2.24 Å. One Nb lies on a 7-fold site of Zr, with 7 O at 1.92 to 2.28 Å. Those two atoms are 4.08 Å apart.", "largest_force_eV_per_Å": 0.03, "triplet_above_the_closed_shell_at_this_structure_and_k_point_eV": 3.76, "nearest_and_most_shifted_atoms": {"columns": "atom, x, y and z (Å from the defect's middle), Bader charge (e), and initial-state shift (eV; Hf 4f, Nb 3d, O 1s and Zr 3d) from its own site in the perfect crystal, or for one of the defect's own atoms from its reference", "rows": ["Hf1 0.229 -1.537 -1.325 +2.65 +0.13", "Nb2 -0.228 1.537 1.326 +2.83 -0.01", "O3 -1.368 2.924 2.002 -1.22 +0.82", "O4 -1.821 0.428 1.044 -1.23 +0.60", "O5 -0.970 -3.025 -0.590 -1.30 +0.10", "O6 0.420 0.102 2.639 -1.30 +0.48", "O7 -1.480 -0.424 -1.609 -1.30 +0.13", "O8 1.298 2.581 0.393 -1.31 +0.48", "O9 -0.939 2.157 -0.529 -1.26 +0.45", "O10 -0.539 -2.215 -3.202 -1.30 +0.10", "O11 0.857 -0.034 0.081 -1.34 +0.18", "O12 1.791 -2.659 -2.300 -1.35 +0.09", "O13 0.902 2.549 2.935 -1.32 +0.34", "O14 1.360 -2.573 0.308 -1.36 +0.14", "O15 1.315 0.004 -2.537 -1.35 +0.15", "Zr16 -2.676 1.069 -0.903 +2.67 +0.22", "Zr17 -3.114 -1.110 1.753 +2.67 +0.27", "O18 -4.191 -0.050 0.110 -1.36 +0.25"]}, "references": {"Hf_Zr(0)": "One Hf lies on a 7-fold site of Zr, with 7 O at 2.04 to 2.25 Å.", "Nb_Zr(+1)": "One Nb lies on a 7-fold site of Zr, with 7 O at 1.92 to 2.26 Å."}, "primitive_cell_Å": ["5.1534 0.0000 -0.0098", "0.0000 5.2249 0.0000", "-0.8617 0.0000 5.2606"], "supercell_matrix": [[-1, -2, -1], [1, -2, 1], [-2, 1, 1]], "nearest_image_Å": 12.5}, "run_times": ["r²SCAN relaxation in VASP, with core levels and a triplet's single point, 3 runs (144 atoms): 529 to 1,502 s each on 16 vCPUs (AMD EPYC).", "r²SCAN relaxation of the perfect cell in VASP, with core levels and Bader charges (144 atoms): 405 s on 16 vCPUs (AMD EPYC).", "r²SCAN single point in VASP, and its Bader charges in critic2, 4 runs (144 atoms): 184 to 312 s each on 16 vCPUs (AMD EPYC, Intel Xeon).", "r²SCAN single points without a core hole and with each, in VASP, from a semilocal warm-up, 4 runs (144 atoms): 525 to 1,109 s each on 16 vCPUs (AMD EPYC, Intel Xeon).", "HSE06 single point without a core hole, in VASP, from a semilocal warm-up, 4 runs (144 atoms): 890 to 1,439 s each on 16 vCPUs (AMD EPYC, Intel Xeon).", "HSE06 single point with a core hole, in VASP, from a semilocal warm-up, 7 runs (144 atoms): 847 to 1,735 s each on 16 vCPUs (AMD EPYC, Intel Xeon).", "PBEsol single points without a core hole and with each, in VASP, from a semilocal warm-up, 4 runs (144 atoms): 236 to 629 s each on 16 vCPUs (AMD EPYC, Intel Xeon).", "PBEsol single point without a core hole, in VASP, from a semilocal warm-up (144 atoms): 140 s on 16 vCPUs (AMD EPYC)."]}